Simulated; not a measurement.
{"material": "amorphous Ge₂₃In₁₈Se₅₂Te₇", "family": "selector and phase-change alloys", "design": {"base": "Se", "second": "Te", "second_percent": 7, "third": "In", "third_percent": 18, "fourth": "Ge", "fourth_percent": 23}, "nominal_atomic_percent": {"Ge": 23.0, "In": 18.0, "Se": 52.0, "Te": 7.0}, "method": "One cell of this glass, which learned potentials quenched from the melt and DFT then relaxed. One cell's values scatter about the glass's. The melts were cooled under a load, which was chosen to bring six trial glasses near their measured densities. So fast a quench leaves more disorder than a real glass has, and the composition may really crystallise or unmix. VASP then calculated the cells in r²SCAN+rVV10 at one k-point, without spin. A cell counts as relaxed if no force is over 0.15 eV/Å. A learned potential proposes how the ions follow a strain or a field, and directions in which it slides are pinned. That can leave one cell's modulus a fifth too high. The moduli are Voigt's averages, an upper bound. Neighbours are counted within 0.4 Å of the sum of their covalent radii but not across four-membered rings, and their means are over the atoms. The mean bond length averages each kind of bond's median. The formation energy is from the elements' crystals and molecules, whose runs had their own cutoff and k-meshes, with no correction. The electrons' responses are plain r²SCAN's. The spectrum is of independent electrons on a finer mesh, with the empty bands raised by HSE06's shift. Tauc's line is fitted where α is 100,000 to 400,000 per cm. The index is at 1550 nm, from that spectrum alone. The index leaves out the defects' absorption, below the Tauc gap or under 0.25 eV in r²SCAN. A nearly gapless cell's index can be a fifth from the others'.", "check_against_measurements": {"summary": "Against measurements on chalcogenide films and glasses, this method's mean error, and its root-mean-square error in a change, were: density 3% low and 4% (32 cases, and 1 with no value); Young's modulus 14% low and 20% (32 cases); index 7% high and 11% (18 cases); dielectric constant κ 4% high and 24% (8 cases, and 2 with no value); Tauc gap 22% low and 29% (27 cases). Over amorphous materials of all sorts, they were 1% high and 2% for 50 bond lengths, and 1% high and 13% for 53 coordination numbers. Between like materials the Tauc gap did no better than predicting no change. There were too few cases to judge dielectric constant κ. No formation energy or thermal conductivity was compared.", "properties": {"density": {"bar": "met", "least_change_taken_as_resolved": "10%"}, "Young's modulus": {"bar": "missed, with an error in a change of 20%, against a bar of 13% and 44% for predicting no change", "least_change_taken_as_resolved": "22%"}, "refractive index": {"bar": "missed, with an error in a change of 11%, against a bar of 3.5% and 22% for predicting no change", "least_change_taken_as_resolved": "13%"}, "mean bond length": {"bar": "missed, with an error in a change of 2.7% among films, against a bar of 2% and 22% for predicting no change", "least_change_taken_as_resolved": "4%"}, "mean coordination number": {"bar": "missed, with an error in a change of 13% (15% among films), against a bar of 10% and 69% for predicting no change", "least_change_taken_as_resolved": "17%"}}, "failed": {"Tauc gap, between like materials": "an error in a change of 29%, against a bar of 9% and 24% for predicting no change"}}, "atoms_in_the_cell": {"Ge": 23, "In": 18, "Se": 52, "Te": 7}, "density_g_per_cm3": 5.031, "youngs_modulus_gpa": 27.433, "mean_coordination": 3.12, "mean_bond_length_angstrom": 2.575, "formation_energy_ev_per_atom": -0.324, "static_dielectric_constant": 14.765, "refractive_index": 2.961, "tauc_gap_ev": 1.26, "bulk_modulus_gpa": 22.298, "shear_modulus_gpa": 10.592, "electronic_dielectric_constant": 8.285, "hse06_gap_between_levels_at_gamma_ev": 1.303, "failures": [], "structure_from_the_learned_potential": {"cubic_cell_side_angstrom": 14.173, "positions_angstrom": {"Ge": [[4.151, 6.664, 5.353], [8.291, 3.77, 6.544], [1.97, 0.101, 3.504], [2.076, 10.744, 5.242], [10.946, 7.111, 10.416], [2.464, 8.82, 1.958], [5.645, 9.877, 13.116], [3.241, 2.015, 13.858], [4.78, 11.462, 2.663], [9.064, 1.197, 12.051], [0.323, 2.9, 2.401], [12.586, 2.018, 12.059], [11.1, 5.47, 7.333], [13.994, 12.56, 12.313], [0.928, 10.799, 8.86], [6.136, 0.737, 7.227], [4.483, 5.592, 1.749], [12.153, 11.336, 1.098], [7.935, 8.835, 10.673], [12.195, 1.598, 6.378], [6.818, 1.69, 11.154], [12.124, 13.959, 12.995], [6.714, 7.504, 8.761]], "In": [[9.218, 7.173, 4.84], [11.887, 13.588, 8.932], [10.073, 7.646, 0.465], [9.466, 10.536, 2.792], [6.885, 10.895, 5.793], [9.427, 13.865, 6.021], [6.994, 3.15, 0.545], [6.237, 13.899, 14.118], [1.29, 5.211, 1.558], [8.401, 5.376, 12.215], [3.163, 7.428, 8.893], [11.668, 4.904, 3.895], [12.762, 12.39, 5.475], [2.622, 8.279, 12.163], [4.137, 3.708, 7.882], [1.838, 0.816, 10.126], [12.056, 4.719, 0.117], [4.737, 11.146, 9.826]], "Se": [[11.757, 7.13, 5.507], [12.871, 3.889, 6.154], [9.048, 4.591, 4.244], [10.131, 10.453, 0.189], [3.885, 1.259, 6.818], [0.015, 10.191, 6.721], [3.459, 10.775, 12.147], [7.456, 1.491, 5.389], [6.234, 3.785, 12.223], [7.821, 7.82, 12.958], [12.661, 6.316, 9.037], [9.043, 5.761, 9.76], [4.808, 9.269, 7.987], [12.297, 6.634, 1.933], [10.47, 2.964, 11.388], [10.73, 11.862, 7.19], [3.155, 5.053, 3.624], [6.519, 11.533, 0.906], [4.325, 6.693, 11.072], [3.32, 4.576, 14.074], [11.841, 13.693, 1.146], [5.934, 4.949, 6.434], [7.024, 11.058, 11.254], [14.026, 10.781, 13.889], [1.841, 13.721, 12.408], [0.608, 12.302, 3.675], [2.466, 5.778, 7.011], [1.04, 8.598, 9.94], [5.253, 9.726, 4.174], [12.044, 10.458, 3.345], [6.691, 5.13, 2.147], [5.288, 0.007, 11.709], [13.219, 11.522, 10.233], [6.766, 12.684, 7.812], [13.901, 0.072, 7.128], [12.121, 2.83, 2.162], [2.828, 11.087, 1.366], [8.599, 0.998, 0.251], [14.006, 3.65, 12.951], [11.834, 7.008, 12.634], [11.424, 0.469, 4.425], [8.193, 12.4, 4.033], [1.347, 0.99, 1.253], [10.378, 1.496, 7.911], [6.967, 2.306, 8.894], [1.557, 8.532, 4.102], [13.416, 1.498, 9.926], [5.031, 1.544, 1.366], [4.579, 7.931, 1.308], [8.388, 8.201, 2.599], [9.447, 4.79, 0.353], [10.249, 9.393, 10.299]], "Te": [[4.423, 13.565, 4.14], [1.12, 2.183, 4.789], [8.45, 8.82, 6.99], [2.979, 3.307, 10.374], [2.718, 12.754, 8.415], [0.819, 7.716, 0.191], [10.143, 13.065, 11.482]]}}, "structure_relaxed_by_dft": {"cubic_cell_side_angstrom": 14.234, "positions_angstrom": {"Ge": [[4.766, 6.451, 5.254], [8.539, 3.74, 6.462], [1.913, 0.247, 3.512], [2.005, 10.866, 5.142], [10.859, 7.047, 10.476], [2.348, 8.725, 1.819], [5.51, 9.891, 13.194], [3.281, 2.063, 13.957], [4.641, 11.48, 2.637], [9.144, 1.216, 11.998], [0.684, 3.374, 2.343], [12.706, 1.997, 12.126], [10.951, 5.427, 7.331], [14.091, 12.49, 12.326], [1.252, 10.66, 8.939], [6.182, 0.852, 7.038], [4.361, 5.5, 1.651], [12.201, 11.342, 1.046], [7.9, 8.874, 10.767], [12.166, 1.566, 6.426], [6.905, 1.675, 11.106], [12.255, 13.962, 12.998], [6.549, 7.588, 8.95]], "In": [[9.188, 7.295, 4.866], [12.054, 13.581, 8.994], [10.118, 7.673, 0.458], [9.484, 10.579, 2.748], [6.873, 11.0, 5.711], [9.389, 13.819, 6.163], [7.016, 3.115, 0.471], [6.271, 13.981, 14.156], [1.038, 5.732, 4.244], [8.291, 5.409, 12.346], [3.112, 7.428, 8.899], [11.692, 5.032, 3.858], [12.835, 12.474, 5.522], [2.588, 8.109, 12.093], [4.254, 3.709, 7.938], [1.964, 0.776, 10.219], [12.226, 4.805, 0.194], [4.542, 11.182, 9.954]], "Se": [[11.733, 7.167, 5.58], [12.717, 3.888, 6.231], [9.018, 4.727, 4.174], [10.136, 10.498, 0.149], [4.029, 1.591, 6.402], [0.066, 10.373, 6.708], [3.265, 10.69, 12.2], [7.621, 1.514, 5.266], [6.197, 3.711, 12.215], [7.777, 7.895, 13.058], [12.501, 6.084, 9.102], [8.881, 5.762, 9.869], [4.729, 9.371, 8.045], [12.308, 6.847, 1.898], [10.606, 2.977, 11.443], [10.859, 11.85, 7.233], [3.723, 4.672, 3.777], [6.406, 11.576, 0.876], [4.615, 6.79, 10.967], [3.091, 4.521, 14.168], [11.947, 13.71, 1.083], [6.289, 5.041, 6.767], [6.916, 11.064, 11.315], [14.001, 10.636, 13.866], [1.786, 13.82, 12.558], [0.547, 12.486, 3.657], [2.826, 5.851, 6.82], [0.909, 8.047, 10.068], [5.22, 9.774, 4.15], [12.075, 10.505, 3.3], [6.696, 5.349, 1.639], [5.393, 14.225, 11.7], [13.412, 11.521, 10.212], [6.966, 12.901, 7.674], [13.966, 0.142, 7.135], [12.402, 3.016, 2.278], [2.709, 11.051, 1.348], [8.669, 1.004, 0.145], [14.127, 3.578, 13.094], [11.852, 7.035, 12.635], [11.383, 0.439, 4.483], [8.244, 12.482, 3.975], [1.356, 1.111, 1.319], [10.408, 1.389, 8.035], [6.915, 2.373, 8.854], [1.259, 8.66, 3.919], [13.551, 1.461, 9.99], [5.098, 1.55, 1.42], [4.541, 7.876, 1.511], [8.368, 8.244, 2.566], [9.556, 4.797, 0.311], [10.228, 9.356, 10.341]], "Te": [[4.378, 13.64, 4.048], [1.13, 2.298, 4.869], [8.355, 8.938, 6.995], [2.851, 3.421, 10.3], [3.066, 13.09, 8.469], [0.982, 7.459, 0.056], [10.217, 13.134, 11.484]]}}, "run_times": ["melt and quench on a learned NEP in LAMMPS, and an anneal on PET-MAD-S 1.6, 6 runs (100 atoms): 1,147 to 1,335 s each on 4 vCPUs (AMD EPYC).", "r²SCAN+rVV10 relaxation in VASP, 6 runs (100 atoms): 540 to 1,270 s each on 16 vCPUs (AMD EPYC, Intel Xeon).", "r²SCAN response to a field in VASP, 4 runs (100 atoms): 925 to 2,789 s each on 16 vCPUs (AMD EPYC, Intel Xeon).", "r²SCAN+rVV10 force constants in VASP, 4 runs (100 atoms): 480 to 685 s each on 16 vCPUs (AMD EPYC, Intel Xeon).", "r²SCAN+rVV10 elastic constants in VASP, 6 runs (100 atoms): 755 to 1,058 s each on 16 vCPUs (AMD EPYC, Intel Xeon).", "HSE06 levels in VASP, 4 runs (100 atoms): 171 to 304 s each on 16 vCPUs (AMD EPYC, Intel Xeon).", "r²SCAN optical spectrum in VASP, 4 runs (100 atoms): 353 to 592 s each on 16 vCPUs (AMD EPYC, Intel Xeon)."]}